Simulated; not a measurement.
{"formula": "Y5Co2Al", "space_group": "I4/mcm", "property": "magnetic ground state among collinear orders", "method": {"name": "r²SCAN", "program": "dft", "known_error": "On metals of V to Ni other than oxides and halides in our tests, it told rightly whether a magnet has a net moment or is an antiferromagnet in 82 of 96, made strong magnets' net moments 14% too large on average, and gave moments to 13 of 22 that have no magnetic order. Its competing phases and elements may have used any of our builds. Put on one zero, their energies agreed within 0.13 meV per atom in nine of ten, but about one magnetic run in fifty ended in another state."}, "notes": ["The moments are spins alone, and a site's is that within a sphere whose radius is about 0.4 of its atom's shortest bond.", "A label such as Y2 counts that element's sites, in the structure's order.", "r²SCAN puts the magnetic metals Cr, Fe and Co too low in energy beside many of their compounds, so one that has been made can seem unstable, most of all where that element is among its competing phases.", "Plain r²SCAN's moments in the antiferromagnetic metals that we tested were about right where the measured ones are large, but 1 to 2 μB too high where those are about 2 μB or less. Plain r²SCAN also gives moments, small or large, to many metals that have no magnetic order."], "caution": "Some of these results are doubtful; see the notes after them.", "values": {"magnetic_order": "antiferromagnetic", "kind_of_order_is_decided_in_this_method": true, "net_moment_μB_per_formula_unit": 0.0, "site_moments_μB": {"Y2": [0.19, -0.19, 0.07, -0.07], "Co": [1.41, -1.41, 1.34, -1.34]}, "list_of_orders": [{"order": "the ground state's order (spins opposed in none of the Co–Co pairs at 2.25 Å, half at 4.40 Å, none at 6.97 Å and half at 7.48 Å)", "energy_meV_per_magnetic_atom": -59}, {"order": "spins opposed in none of the Co–Co pairs at 2.25 Å, all at 4.40 Å, all at 6.97 Å and none at 7.48 Å", "energy_meV_per_magnetic_atom": -33}, {"order": "spins opposed in none of the Co–Co pairs at 2.25 Å, all at 4.40 Å, none at 6.97 Å and all at 7.48 Å", "energy_meV_per_magnetic_atom": -27}, {"order": "spins opposed in none of the Co–Co pairs at 2.25 Å, none at 4.40 Å, all at 6.97 Å and all at 7.48 Å", "energy_meV_per_magnetic_atom": -14.2}, {"order": "parallel spins", "energy_meV_per_magnetic_atom": 0}, {"order": "spins opposed in all of the Co–Co pairs at 2.25 Å, half at 4.40 Å, half at 6.97 Å and all at 7.48 Å (0.7 μB on Co)", "energy_meV_per_magnetic_atom": 94}]}, "structure": {"cell": {"a": 7.607, "c": 13.63}, "sites": [["Y", "4c", 0, 0, 0], ["Y", "16l", 0.1674, 0.6674, 0.1384], ["Co", "8h", 0.3954, 0.8954, 0], ["Al", "4a", 0, 0, 0.25]], "relaxed_in": "r²SCAN", "starting_structure": "a calculated one from the Alexandria database"}, "ground_state": {"method": "r²SCAN", "program": "dft", "energy_above_hull_meV_per_atom": 46}, "notes_on_the_results": {"notes": ["By their coarse meshes of k-points, the list's energies can be several meV off.", "Spins are parallel out to 2.25 Å, and opposed in half of the Co–Co pairs at 4.40 Å and in all at 6.22 Å. The spins form (110) layers 1.1 to 3.1 Å apart, three up and three down.", "This is the lowest state found from ten collinear starts. The list's distances and energies, per Co, are from rougher runs with fewer k-points, on the structure relaxed from parallel spins. With the two compared states relaxed and with the full k-points, this state lies 62 meV per Co below parallel spins. The list leaves out further states, from −25 up.", "In its magnetic order, a distortion strains the crystal by up to 0.5%, which is averaged out in the structure that is given."]}}